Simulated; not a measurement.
{"formula": "W2CoRh", "space_group": "P4/mmm", "property": "electric field gradients and quadrupole couplings", "method": {"name": "r²SCAN", "program": "dft", "known_error": "In our tests on 74 crystals, none a known magnet or with a U, 83 quadrupole couplings lay typically 10% from the measured ones, but small ones can be far off, and in four salts with nearly degenerate d orbitals Fe's Mössbauer splittings were mostly 1.6 to 3 times too large."}, "notes": ["The gradients are for atoms at rest. Vzz is the tensor's principal value of largest size. A coupling is the size of eQVzz/h, for the isotope's tabulated quadrupole moment Q (Stone, IAEA, INDC(NDS)-0833, 2021).", "Spin–orbit coupling is left out, which can move the gradients at and beside W. In our tests it moved some heavy elements' by next to nothing, and Bi's in Bi₂Se₃ by over half.", "We haven't compared a gradient at W with measurement, so the known error doesn't cover it.", "The gradients are those of the magnetic state, whose order, uneven filling of the orbitals or slight distortion can give a site a gradient or an asymmetry that the structure's symmetry forbids. Where it makes a site's atoms differ, the largest is given. An NQR line leaves out the hyperfine field of that order, which would split it.", "The remaining notes are on the crystal's structure and ground state.", "r²SCAN puts the magnetic metals Cr, Fe and Co too low in energy beside many of their compounds, so one that has been made can seem unstable, most of all where that element is among its competing phases.", "r²SCAN can give a metal moments that are too large, or that the real one lacks, and can choose the wrong order."], "caution": "Some of these results are doubtful; see the notes after them.", "values": {"sites": {"W": {"Vzz_1e21_V_per_m2": 8.2, "asymmetry": 0.0}, "Co": {"Vzz_1e21_V_per_m2": -3.52, "asymmetry": 0.0, "Vzz_axis": "along c", "isotope": "59Co", "quadrupole_coupling_size_MHz": 35.7, "highest_NQR_line_MHz": 7.66}, "Rh": {"Vzz_1e21_V_per_m2": -0.46, "asymmetry": 0.0}}}, "structure": {"cell": {"a": 2.718, "c": 7.55}, "sites": [["W", "2g", 0, 0, 0.2388], ["Co", "1c", 0.5, 0.5, 0], ["Rh", "1d", 0.5, 0.5, 0.5]], "relaxed_in": "r²SCAN", "starting_structure": "a calculated one from the Alexandria database"}, "ground_state": {"method": "r²SCAN", "program": "dft", "energy_above_hull_meV_per_atom": 95, "magnetic_order": "antiferromagnetic"}, "notes_on_the_results": {"notes": ["By Löwdin's projections, Co's d orbitals hold 7.70 electrons, and dxy + dx²−y² − (dxz + dyz)/2 − dz² is −0.01, with z along the axis of Vzz. These counts move charge from anions to cations, so they compare only between sites with like neighbours, and to about 0.03 electron. A positive imbalance makes Vzz more positive, but uneven p orbitals, which aren't counted, often outweigh it.", "At W and Rh, a coarser mesh of k-points may change the gradient by up to a quarter, or by 0.04 × 10²¹ V/m² where it is small."]}, "run_times": {"this_property": ["r²SCAN single point with electric field gradients, 2 runs (8 atoms, spin-polarised): 26 s (1,728 k-points) and 48 s (3,888 k-points) on 16 vCPUs (AMD EPYC).", "r²SCAN single point (8 atoms, 2,304 k-points, spin-polarised): 38 s on 16 vCPUs (AMD EPYC).", "Together these used 30 vCPU-minutes."]}}